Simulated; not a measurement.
{"formula": "Cs2YHg3F12", "space_group": "R-3m", "property": "relaxed structure and formation energy", "method": {"name": "r²SCAN", "program": "dft", "known_error": "On oxides and halides in our tests, it missed measured formation enthalpies by 0.07 eV per atom and volumes by 1% on average. Its competing phases and elements may have used any of our builds. Put on one zero, their energies agreed within 0.13 meV per atom in nine of ten, but about one magnetic run in fifty ended in another state."}, "notes": ["A learned potential took the relaxation's first steps, and DFT finished it. No distortion of lower symmetry was looked for, except any that an order of spins or orbitals brings, so the crystal may be unstable against one.", "The values with spin–orbit coupling rest on a further run, with no atom moved. All the others leave it out.", "The hull is built from a list of measured and predicted phases of these elements, in the same method. Most of those were relaxed by a learned potential and then loosely by DFT, which in a few left the potential's cell as it was.", "In our tests the cohesive energies of 22 transition metals missed by 0.4 eV per atom on average, and a compound carries its elements' errors in proportion.", "The states at the Fermi level are averaged over about 0.1 eV.", "A label such as F1 counts that element's sites, in the structure's order.", "The formation energy is relative to bcc Cs, hcp Y (ferromagnetic in r²SCAN, unlike the real metal; the moments lower that metal by about 40 meV per Y atom), solid Hg and F₂ molecules.", "Our list of phases has no other structure of this formula, so none was compared."], "caution": "Some of these results are doubtful; see the notes after them.", "values": {"formation_energy_eV_per_atom": -2.453, "energy_above_hull_meV_per_atom": 70, "cohesive_energy_eV_per_atom": 3.42, "band_gap_eV": 0.0, "states_at_fermi_level_per_eV_per_atom": 0.19, "unenhanced_sommerfeld_coefficient_mJ_per_K2_per_mol_of_atoms": 0.44, "density_g_per_cm3": 4.97, "volume_Å3_per_atom": 21.99, "magnetic_order": "none", "formation_energy_with_spin_orbit_eV_per_atom": -2.451, "band_gap_with_spin_orbit_eV": 0.0, "states_at_fermi_level_with_spin_orbit_per_eV_per_atom": 0.19, "dimensions_of_bonding": 3, "is_polar": false, "nearest_neighbours_Å": {"Y–F": 2.17, "Hg–F": 2.19, "Cs–F": 3.05}, "neighbours": {"Cs": "6 F (3 at 3.05 and 3 at 3.21 Å)", "Y": "6 F at 2.17 Å [YF₆ octahedron, angles 87 to 93°]", "Hg": "6 F (4 at 2.19 and 2 at 2.35 Å) [HgF₆ octahedron, angles 83 to 97°]", "F1": "2 Hg at 2.19 Å (135° apart) and 1 Cs at 3.21 Å", "F2": "1 Y at 2.17 Å, 1 Hg at 2.35 Å and 1 Cs at 3.05 Å"}, "lowest_mixture_of_other_formulas": [{"formula": "CsHgF4", "space_group": "C2/c", "share_of_atoms": 0.333, "formation_energy_eV_per_atom": -1.927, "structure_is_from": "Alexandria"}, {"formula": "CsY3F10", "space_group": "P6_3mc", "share_of_atoms": 0.259, "formation_energy_eV_per_atom": -4.297, "structure_is_by_analogy": true}, {"formula": "HgF2", "space_group": "Fm-3m", "share_of_atoms": 0.222, "formation_energy_eV_per_atom": -1.614, "structure_is_from": "the Materials Project"}, {"formula": "CsHgF3", "space_group": "Pm-3m", "share_of_atoms": 0.185, "formation_energy_eV_per_atom": -2.203, "structure_is_from": "the Materials Project"}], "energy_above_that_mixture_meV_per_atom": 70}, "structure": {"cell": {"a": 8.117, "c": 20.818}, "sites": [["Cs", "6c", 0, 0, 0.3264], ["Y", "3a", 0, 0, 0], ["Hg", "9d", 0.5, 0, 0.5], ["F", "18h", 0.1225, 0.8775, 0.1966], ["F", "18h", 0.1297, 0.8703, 0.9432]], "relaxed_in": "r²SCAN", "before_relaxation": {"source": "a calculated one from the Alexandria database", "space_group": "R-3m", "cell": {"a": 8.214, "c": 21.023}, "sites": [["Cs", "6c", 0, 0, 0.3299], ["Y", "3a", 0, 0, 0], ["Hg", "9d", 0.5, 0, 0.5], ["F", "18h", 0.125, 0.875, 0.1973], ["F", "18h", 0.1299, 0.8701, 0.9437]]}}, "notes_on_the_results": {"notes": ["Through its 6 F, Y shares corners with 6 Hg. Through its 6 F, Hg shares corners with 2 Y and 4 Hg (Hg–F–Hg 135°). That count leaves out Cs.", "Weak moments appear on a coarse mesh of k-points, but not on the finest.", "Its Fermi level lies about 0.4 eV below a gap of about 2.5 eV, with 1 hole between them for every 18 atoms.", "By the formula's charges, there are holes on its Hg or its anions, which r²SCAN may spread too far. So the real crystal may have moments or a gap, as most other salts with such holes do in our calculations."]}, "run_times": {"relaxation_and_ground_state": ["The learned potential PET-MAD, first guess at the structure, which DFT may not use (18 atoms): 15 s on 4 vCPUs (Intel Xeon).", "r²SCAN single point, 5 runs (18 atoms): from 17 s (4×4×4 k-mesh, light settings) to 50 s (4×4×4 k-mesh, spin-polarised, light settings) on 4 vCPUs (Intel Xeon), summing to 2.6 min.", "r²SCAN single point, 2 runs (18 atoms, 6×6×6 k-mesh, spin-polarised): 12 to 22 s each on 16 vCPUs.", "r²SCAN relaxation (18 atoms, 100 k-points, spin-polarised, 5 steps): 24 s on 16 vCPUs (Intel Xeon).", "r²SCAN single point with band energies (18 atoms, 5×5×5 k-mesh, bands at 65 k-points): 13 s on 16 vCPUs (Intel Xeon).", "r²SCAN single point with density of states (18 atoms, 4×4×4 k-mesh, 8×8×8 k-mesh for the density of states): 14 s on 16 vCPUs (Intel Xeon).", "r²SCAN+SOC single point with density of states (18 atoms, 4×4×4 k-mesh, 8×8×8 k-mesh for the density of states): 44 s on 16 vCPUs (Intel Xeon).", "Together these used 46 vCPU-minutes."]}}